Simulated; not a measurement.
{"formula": "ZrCoBN", "space_group": "P4/nmm", "property": "optical response and colour of a metal", "method": {"name": "r²SCAN", "program": "dft", "known_error": "In our tests on 21 metals, its reflectance near 633 nm missed the measured one by 4 percentage points in the median, but by 19 to 28 in copper, TiN and AuAl₂, and in an earlier test by 38 in VN."}, "notes": ["The spectrum is that of independent particles, without local fields or spin–orbit coupling. The free electrons' damping isn't calculated, but taken as 0.1 eV. The transitions between bands are smeared by 0.1 eV, and their lifetimes, which would smooth peaks and dips, are left out.", "A reflectance is a flat surface's at normal incidence, and the colour is that of its mirror reflection in daylight. They and ε are means over polarisations. The film is free-standing and has that mean ε, and the sunlight is AM1.5G. The sphere is far smaller than the wavelength, and a value for a range is a mean over photon energy.", "The lowest plasmon is taken as the first energy at which ε₁ rises through zero with an ε₂ under 2, or under 5 if that zero is sharp. The strongest peak of energy loss can lie far higher.", "The remaining notes are on the crystal's structure and ground state.", "r²SCAN puts the magnetic metals Cr, Fe and Co too low in energy beside many of their compounds, so this crystal's energy above the hull may be too high."], "structure": {"origin_choice": 2, "cell": {"a": 3.355, "c": 7.178}, "sites": [["Zr", "2c", 0.25, 0.25, 0.32], ["Co", "2a", 0.75, 0.25, 0], ["B", "2c", 0.25, 0.25, 0.843], ["N", "2c", 0.25, 0.25, 0.6319]], "relaxed_in": "r²SCAN", "starting_structure": "a calculated one from the Alexandria database"}, "values": {"unscreened_plasma_energy_of_free_electrons_eV": 4.43, "polarisation_of_plasmon_and_onset": "along c", "lowest_plasmon_eV": 4.96, "interband_onset_eV": null, "width_of_clear_window_above_plasmon_eV": 0.0, "reflectance_percent": {"450 nm": 48, "550 nm": 45, "633 nm": 47, "650 nm": 46}, "permittivity_at_633_nm": {"ε1": 9.1, "ε2": 17}, "interband_ε2": {"0.5 eV": 10, "0.75 eV": 17, "1 eV": 7.9, "1.25 eV": 10, "1.5 eV": 11, "2 eV": 17, "3 eV": 13, "5 eV": 7.2}, "colour_CIELAB": {"L*": 73, "a*": 2, "b*": -2, "C*": 3}, "sunlight_absorbed_by_an_opaque_piece_percent": 53, "daylight_through_a_10_nm_film_percent": 27, "width_of_hyperbolic_range_eV": 0.0, "absorption_of_a_small_sphere_in_water_um2_per_um3": {"400 to 700 nm": 14, "700 to 1350 nm": 7.4}, "mean_interband_ε2_from_800_to_2500_nm": 11}, "ground_state": {"method": "r²SCAN", "program": "dft", "energy_above_hull_meV_per_atom": 78, "magnetic_order": "none"}, "notes_on_the_results": {"notes": ["The plasmon is given for light polarised along c, since no other principal axis has a lower one. That polarisation's ε₁ first rises through zero at 0.93 eV, but with an ε₂ of 10 that is too damped to count as a plasmon. The lowest zero that is sharp, or has little loss, is the plasmon at 4.96 eV. By axis, the lowest plasmons are: none under 8 eV (a zero at 1.11 eV is too damped) across c and 4.96 eV (a zero at 0.93 eV is too damped) along c.", "Up to 8 eV, the mean ε₂ of the transitions between bands has local peaks of 18 at 0.7 eV, 18 at 2.7 eV and 11 at 5.9 eV. For light polarised along c, the ε₂ of the transitions between bands is already over 1 at 0.3 eV, the lowest energy that is looked at, so no onset is given. It is over 1 at the plasmon, so no clear window, in which it would stay under 1, opens there.", "Between 0.5 and 5 eV, a small sphere of it in water absorbs with its most prominent peak at 4.84 eV, where its cross-section for each volume is 52 μm² per μm³ and ε is −1.1 + 4.4i for the polarisation that absorbs most. The sphere's plasmon needs ε₁ near −3.5 and a small ε₂.", "From 2.85 eV to 4.96 eV, ε₁ is negative for one polarisation and positive for another, and that is the widest of several such stretches. But to count as hyperbolic it has to be larger in size than ε₂ in both, and no such range is 0.05 eV wide. Within that stretch it comes nearest at 4.32 eV, where ε is 6.1 + 8.5i across c and −4.3 + 8.0i along c."]}, "run_times": {"this_property": ["r²SCAN single point with independent-particle optics (8 atoms, 726 k-points, 363-point k-mesh for the optics, 87 bands, k·p interpolation between the k-points): 40 s on 4 vCPUs (AMD EPYC)."]}}